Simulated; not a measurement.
{"formula": "Ge4Se3S", "space_group": "P-1", "property": "a dopant's or impurity's charge states, levels and formation energy", "of": {"defect": "interstitial Pd"}, "series": ["Guests between the atoms in Ge4Se3S (P-1)", "Pd between the atoms in different crystals"], "results": {"r²SCAN+rVV10": {"method": {"name": "r²SCAN+rVV10 supercell at one k-point, searched from several starting structures in PBEsol, corrected for its size, and set against HSE06's band edges, with the energies of the states that are stable or nearly so from a larger supercell of 144 atoms at four k-points", "program": "VASP 6.6.1 for the supercells and the alignment of the band edges, and our DFT code for the host's permittivities, gap in HSE06 and competing phases, with our own scripts for the search, the relaxations and the size correction", "known_error": "As it's run here, against 10 measured levels of interstitials (all in Si or Ge), this method was 0.08 eV off on average, or 7% of the gap (18% at worst), where guessing mid-gap is 27% off. Any that it didn't find in the gap (2) count as at its edge. That passed our mark. As it's run here, against 33 measured levels of 4d and 5d metals on a site (21 in Si or Ge), this method was 0.18 eV off on average, or 14% of the gap (35% at worst), and mostly too high, where guessing mid-gap is 26% off. Any that it didn't find in the gap (5) count as at its edge. That passed our mark. The tests of the method as it's run here weren't blind: the calculation, and our rules for which values count, were refined after results on those cases had been seen, though nothing was fitted to them. Formation energies were checked only for 8 interstitial 3d metals in Si, and were 0.43 eV (16%) from measured ones on average, and mostly too low.", "formation_energies": "They are VASP's, all raised by 0.03 eV, which is our DFT code's difference from it on single points at a charge of 0, each with its own elements. That is because VASP's PAW files here are lighter."}, "values": {"host_band_gap_in_HSE06_eV": 1.46, "stable_charges": [2, 0], "further_charges_may_be_stable": true, "transition_levels": [{"charges": "+2/0", "above_valence_band_eV": 0.22, "below_conduction_band_eV": 1.23}], "formation_energy_with_fermi_level_at_valence_band_top_eV": {"+2": 0.77, "+1": 1.04, "0": 1.21}, "formation_energy_with_fermi_level_in_mid_gap_eV": 1.21, "growth_for_these_energies": {"favours_the_defect": "most", "chemical_potentials_from_elements_at_0_K_eV": {"Pd": -0.94}, "in_equilibrium_with": ["the phases into which the crystal would decompose, in its place", "elemental Ge", "solid GeS₂ from the Materials Project", "solid PdGeS (structure by analogy)"]}, "capture_of_a_carrier": {"check_of_the_relaxation_energy": {"method": "r²SCAN+rVV10 in VASP, on its own structures, corrected for each cell's size", "in_the_first_supercell_at_one_k_point_eV": 0.13, "in_144_atoms_with_four_k_points_eV": 0.12}, "charge_before": 2, "captures": "electron", "zero_phonon_line_eV": 1.18, "relaxation_energy_eV": 0.13, "mean_phonon_energy_meV": null, "huang_rhys_factor": null, "classical_barrier_to_nonradiative_capture_eV": null, "emission_peak_if_radiative_eV": 1.05, "emission_width_at_300_K_eV": 0.2}}, "bader_charges": {"method": "Bader's partition of r²SCAN+rVV10's density in our DFT code, on VASP's structures and spins, in units of e. They are usually much smaller than formal charges.", "by_the_cell's_charge": {"+2": {"guest": -0.06, "nearest_neighbours": [{"element": "Ge", "count": 3, "mean_charge": 0.83, "in_the_perfect_crystal": 0.74}, {"element": "Se", "count": 1, "mean_charge": -0.58, "in_the_perfect_crystal": -0.68}, {"element": "S", "count": 1, "mean_charge": -0.77, "in_the_perfect_crystal": -0.86}]}, "0": {"guest": -0.13, "nearest_neighbours": [{"element": "Ge", "count": 3, "mean_charge": 0.72, "in_the_perfect_crystal": 0.74}, {"element": "Se", "count": 1, "mean_charge": -0.67, "in_the_perfect_crystal": -0.68}, {"element": "S", "count": 1, "mean_charge": -0.82, "in_the_perfect_crystal": -0.86}]}}}, "second_code": {"method": "Our DFT code repeated the stable states in r²SCAN+rVV10 as single points on VASP's structures and spins, with its own PAW files and its own energies of the elements. It then searched each for a lower electronic state, with the spin free and the atoms held. The structures, the band edges, any change in a larger supercell and any hydrogen-like estimate are taken from the first calculation, so those aren't checked.", "levels_above_valence_band": {"(+2/0)": {"VASP_eV": 0.22, "dft_eV": 0.23, "difference_as_percent_of_the_gap": 0.6}}, "formation_energy_from_the_elements_in_mid_gap": {"VASP_eV": 0.25, "dft_eV": 0.27, "difference_as_percent": 10.2}, "search_by_charge": {"+2": "It found no state more than 0.05 eV lower.", "0": "It found no state more than 0.05 eV lower."}}, "g0w0": {"method": "Our DFT code ran G₀W₀ from r²SCAN, without spin–orbit coupling, on the host's own cell, with a k-mesh of 3×3×2, and on the defect's closed shells, with the supercell's 64 sites and one k-point. A closed shell's quasiparticle gives the level with the atoms held, and our own code corrects that for the cell's size, taking its charge as a point. VASP's energy of the relaxation that follows is added where an electron leaves, and subtracted where one arrives. A level that takes several electrons at once is the mean of its steps. These levels weren't converged in the cell's size or checked against measurements, and a d or f level can depend strongly on the functional from which G₀W₀ starts.", "host's_gap_eV": 1.6, "levels": {"(+2/0)": {"r²SCAN+rVV10's_level_as_percent_of_HSE06's_gap": 15, "G₀W₀'s_level_above_its_valence_band_eV": 0.24, "as_percent_of_its_gap": 15, "steps": [{"from_charge": 2, "to_charge": 1, "G₀W₀'s_level_with_the_atoms_held_eV": 0.47, "r²SCAN+rVV10's_relaxation_energy_eV": 0.13, "change_in_a_larger_supercell_eV": -0.03}, {"from_charge": 0, "to_charge": 1, "G₀W₀'s_level_with_the_atoms_held_eV": 0.14, "r²SCAN+rVV10's_relaxation_energy_eV": 0.03, "change_in_a_larger_supercell_eV": -0.01}]}}}}, "HSE06": {"method": {"name": "HSE06 supercell at one k-point, with the atoms relaxed from where r²SCAN+rVV10 left them after a search in PBEsol, and corrected for its size, with r²SCAN+rVV10's changes of energy in a larger supercell of 144 atoms at four k-points", "program": "Our DFT code, after the semilocal runs in VASP 6.6.1, with our own scripts for the search, the relaxations and the size correction", "known_error": "As it's run here, against 9 measured levels of interstitials (all in Si or Ge), this method was 0.13 eV off on average, or 12% of the gap (28% at worst), where guessing mid-gap is 26% off. Any that it didn't find in the gap (2) count as at its edge. That missed our pass mark, since it lacked over a fifth of the levels. It gave no value for 1 more. As it's run here, against 33 measured levels of 4d and 5d metals on a site (21 in Si or Ge), this method was 0.12 eV off on average, or 10% of the gap (32% at worst), and mostly too high, where guessing mid-gap is 26% off. Any that it didn't find in the gap (6) count as at its edge. That passed our mark. The tests of the method as it's run here weren't blind: the calculation, and our rules for which values count, were refined after results on those cases had been seen, though nothing was fitted to them."}, "values": {"host_band_gap_eV": 1.46, "stable_charges": [2, 1, 0], "further_charges_may_be_stable": true, "transition_levels": [{"charges": "+2/+1", "above_valence_band_eV": 0.23, "below_conduction_band_eV": 1.24}, {"charges": "+1/0", "above_valence_band_eV": 0.33, "below_conduction_band_eV": 1.14}], "capture_of_a_carrier": {"check_of_the_relaxation_energy": {"method": "r²SCAN+rVV10 in VASP, on its own structures, corrected for each cell's size", "in_the_first_supercell_at_one_k_point_eV": 0.43, "in_144_atoms_with_four_k_points_eV": 0.49}, "charge_before": 1, "captures": "electron", "zero_phonon_line_eV": 1.14, "relaxation_energy_eV": 0.34, "mean_phonon_energy_meV": null, "huang_rhys_factor": null, "classical_barrier_to_nonradiative_capture_eV": null, "emission_peak_if_radiative_eV": 0.8, "emission_width_at_300_K_eV": null}}}, "DD-RSH-CAM": {"method": {"name": "DD-RSH-CAM supercell at one k-point, with the atoms relaxed from where r²SCAN+rVV10 left them after a search in PBEsol, and corrected for its size, with r²SCAN+rVV10's changes of energy in a larger supercell of 144 atoms at four k-points", "program": "Our DFT code, after the semilocal runs in VASP 6.6.1, with our own scripts for the search, the relaxations and the size correction", "known_error": "As it's run here, against 9 measured levels of interstitials (all in Si or Ge), this method was 0.23 eV off on average, or 20% of the gap (54% at worst), and mostly too high, where guessing mid-gap is 26% off. Any that it didn't find in the gap (2) count as at its edge. That missed our pass mark, since it lacked over a fifth of the levels. It gave no value for 1 more. As it's run here, against 31 measured levels of 4d and 5d metals on a site (21 in Si or Ge), this method was 0.17 eV off on average, or 13% of the gap (32% at worst), and mostly too high, where guessing mid-gap is 25% off. Any that it didn't find in the gap (6) count as at its edge. That passed our mark. It gave no value for 2 more. The tests of the method as it's run here weren't blind: the calculation, and our rules for which values count, were refined after results on those cases had been seen, though nothing was fitted to them."}, "values": {"host_band_gap_eV": 1.41, "stable_charges": [2, 1, 0], "further_charges_may_be_stable": true, "transition_levels": [{"charges": "+2/+1", "above_valence_band_eV": 0.17, "below_conduction_band_eV": 1.25}, {"charges": "+1/0", "above_valence_band_eV": 0.41, "below_conduction_band_eV": 1.01}], "capture_of_a_carrier": {"check_of_the_relaxation_energy": {"method": "r²SCAN+rVV10 in VASP, on its own structures, corrected for each cell's size", "in_the_first_supercell_at_one_k_point_eV": 0.43, "in_144_atoms_with_four_k_points_eV": 0.49}, "charge_before": 1, "captures": "electron", "zero_phonon_line_eV": 1.01, "relaxation_energy_eV": 0.26, "mean_phonon_energy_meV": null, "huang_rhys_factor": null, "classical_barrier_to_nonradiative_capture_eV": null, "emission_peak_if_radiative_eV": 0.74, "emission_width_at_300_K_eV": null}}}}, "formation_energy_from_the_elements_in_mid_gap": {"about": "The guest comes from its element at 0 K, and any atom that it replaces returns to its own, so no compound limits their chemical potentials. The Fermi level is in the middle of HSE06's gap, and each method has its own lowest charge there. The elements have r²SCAN's structures and magnetic orders in each method, but for weak moments and moves worth under 0.05 eV, and any change that r²SCAN found in a larger supercell is added in each. Unless it's noted otherwise, the r²SCAN and rev-vdW-DF2 values are VASP's, shifted by our DFT code's difference from it on single points in r²SCAN. The HSE06 value comes from the same code and supercells as its levels, with no dispersion forces. The rev-vdW-DF2 value comes from single points in VASP on r²SCAN's structures and spins, at each charge within 0.5 eV of the lowest in r²SCAN. HSE06's and rev-vdW-DF2's formation energies haven't been checked against measurements. HSE06's value rests on elemental Pd, and a hybrid is poorly suited to a metal with partly filled d bands.", "r²SCAN+rVV10": {"program": "VASP, shifted towards our DFT code", "charge": 0, "energy_eV": 0.27}, "HSE06": {"program": "our DFT code", "charge": 0, "energy_eV": 0.08, "by_charge_with_fermi_level_at_valence_band_top_eV": {"+2": -0.47, "+1": -0.24, "0": 0.08}}, "rev-vdW-DF2": {"program": "VASP, shifted towards our DFT code", "charge": 0, "energy_eV": 0.28}, "agreement": {"on_the_sign": "too near zero to tell", "spread_eV": 0.2, "spread_as_percent_of_the_mean_size": 95}}, "explaining_quantities": {"about": "These are for the first supercell, and the charges that came out stable, except those whose energy is only an estimate. Each functional relaxes from the last one's structure, and stops once it's predicted to gain under 8 meV more (16 in r²SCAN, after its first step), so distances may be a few hundredths of an Å off its own minimum, or still the last one's. One k-point can split bonds that should be equal, by as much as 6% for a soft centre in a narrow gap, and so a splitting of that size doesn't show a real distortion. A guest's move off its site may be false too. Orbitals are Kohn–Sham ones at the supercell's one k-point, which misses the band edges, and count from that functional's own valence-band top with no correction for the cell's charge, so they aren't transition levels. The nearest atoms needn't all be bonded.", "host_band_edges_on_r²SCAN+rVV10's_structure_with_the_mean_potentials_aligned": {"r²SCAN+rVV10": {"valence_band_top_eV": 0.0, "conduction_band_bottom_eV": 1.1}, "HSE06": {"valence_band_top_eV": -0.16, "conduction_band_bottom_eV": 1.3}}, "host_static_permittivity_in_r²SCAN_principal_values": [17.0, 17.6, 21.9], "r²SCAN+rVV10": {"moments_and_shares": "within VASP's atomic spheres", "by_charge": {"+2": {"nearest_atoms_Å": {"S": [2.37], "Ge": [2.37, 2.46, 2.49], "Se": [2.61]}, "largest_move_of_a_host_atom_Å": 0.55, "the_cell's_moment_μB": 0, "highest_filled_orbital": {"eV": -0.21, "percent_on_the_guest": 1}, "lowest_empty_orbital": {"eV": 0.43, "percent_on_the_guest": 23}}, "0": {"nearest_atoms_Å": {"S": [2.31, 2.84], "Ge": [2.44, 2.49, 2.5], "Se": [2.82]}, "largest_move_of_a_host_atom_Å": 0.8, "the_cell's_moment_μB": 0, "highest_filled_orbital": {"eV": 0.08, "percent_on_the_guest": 12}, "lowest_empty_orbital": {"eV": 1.19, "percent_on_the_guest": 7}}}}, "HSE06": {"moments_and_shares": "Hirshfeld's and Voronoi's, in our DFT code", "by_charge": {"+2": {"nearest_atoms_Å": {"S": [2.36], "Ge": [2.4, 2.45, 2.52], "Se": [2.6]}, "largest_move_of_a_host_atom_Å": 0.54, "the_cell's_moment_μB": 0, "highest_filled_orbital": {"eV": -0.21, "percent_on_the_guest": 0}, "lowest_empty_orbital": {"eV": 0.82, "percent_on_the_guest": 17}}, "+1": {"nearest_atoms_Å": {"Ge": [2.36, 2.57, 2.61], "Se": [2.51, 2.69, 2.7]}, "largest_move_of_a_host_atom_Å": 0.44, "the_cell's_moment_μB": 1, "moment_on_the_guest_μB": 0.27, "highest_filled_orbital": {"eV": 0.24, "percent_on_the_guest": 14}, "lowest_empty_orbital": {"eV": 0.83, "percent_on_the_guest": 21}}, "0": {"nearest_atoms_Å": {"S": [2.29], "Ge": [2.45, 2.49, 2.51], "Se": [2.83]}, "largest_move_of_a_host_atom_Å": 0.78, "the_cell's_moment_μB": 0, "highest_filled_orbital": {"eV": 0.12, "percent_on_the_guest": 8}, "lowest_empty_orbital": {"eV": 1.57, "percent_on_the_guest": 3}}}}, "DD-RSH-CAM": {"moments_and_shares": "Hirshfeld's and Voronoi's, in our DFT code", "by_charge": {"+2": {"nearest_atoms_Å": {"S": [2.36], "Ge": [2.39, 2.46, 2.52], "Se": [2.61]}, "largest_move_of_a_host_atom_Å": 0.53, "the_cell's_moment_μB": 0, "highest_filled_orbital": {"eV": -0.19, "percent_on_the_guest": 0}, "lowest_empty_orbital": {"eV": 0.83, "percent_on_the_guest": 15}}, "+1": {"nearest_atoms_Å": {"Ge": [2.36, 2.57, 2.61], "Se": [2.52, 2.7, 2.71]}, "largest_move_of_a_host_atom_Å": 0.45, "the_cell's_moment_μB": 1, "moment_on_the_guest_μB": 0.29, "highest_filled_orbital": {"eV": 0.18, "percent_on_the_guest": 12}, "lowest_empty_orbital": {"eV": 0.9, "percent_on_the_guest": 21}}, "0": {"nearest_atoms_Å": {"S": [2.3], "Ge": [2.45, 2.49, 2.51], "Se": [2.84]}, "largest_move_of_a_host_atom_Å": 0.78, "the_cell's_moment_μB": 0, "highest_filled_orbital": {"eV": 0.11, "percent_on_the_guest": 8}, "lowest_empty_orbital": {"eV": 1.53, "percent_on_the_guest": 3}}}}}, "structure": {"host": {"relaxed_in": "r²SCAN+rVV10", "relaxed_by": "our DFT code", "cell": {"a": 5.879, "b": 5.879, "c": 11.485, "alpha": 101.76, "beta": 102.22, "gamma": 100.71}, "sites": [["Ge", "2i", 0.1277, 0.246, 0.1248], ["Ge", "2i", 0.2418, 0.616, 0.6208], ["Ge", "2i", 0.2437, 0.8702, 0.3798], ["Ge", "2i", 0.3627, 0.2547, 0.8678], ["Se", "2i", 0.2075, 0.697, 0.1512], ["Se", "2i", 0.2975, 0.8064, 0.8498], ["Se", "2i", 0.3033, 0.2989, 0.3545], ["S", "2i", 0.1889, 0.2112, 0.6502]], "starting_structure": "an ordered model of a disordered alloy, made by putting other elements into a structure from the Materials Project or the Crystallography Open Database and relaxing it with the learned potential PET-OMat"}, "defect_in_r²SCAN+rVV10": {"supercell_vectors_Å": [[-11.759, 0.017, -0.021], [3.539, -2.952, -10.849], [-3.71, -11.548, 0.007]], "the_16_nearest_atoms_from_the_guest_by_charge_Å": {"+2": [["S", -0.99, 1.28, -1.74], ["Ge", 1.43, -1.03, 1.59], ["Ge", 1.38, 1.33, -1.53], ["Ge", -0.59, -2.1, -1.2], ["Se", -1.99, -0.46, 1.62], ["S", 0.18, 2.46, 1.66], ["Ge", -2.22, 2.11, 1.37], ["Se", 2.76, -2.08, -1.62], ["S", 1.39, -3.34, 1.67], ["Se", 0.89, -0.44, 3.9], ["Se", -3.11, -2.06, -1.56], ["Ge", -1.02, -3.71, 1.33], ["Se", 3.81, -0.55, 1.58], ["Se", -0.22, -2.07, -3.72], ["Ge", 3.7, 2.03, 1.25], ["Se", 1.63, 3.76, -1.64]], "0": [["S", -1.33, 1.11, -1.53], ["Ge", 1.4, -1.2, 1.59], ["Ge", -0.59, -2.17, -1.07], ["Ge", 2.04, 0.98, -1.06], ["Se", -2.07, -0.68, 1.8], ["S", 0.2, 2.21, 1.78], ["Ge", -2.22, 1.88, 1.56], ["Se", 2.75, -2.29, -1.44], ["Se", -3.14, -2.21, -1.45], ["Se", 0.89, -0.67, 3.98], ["Se", 1.66, 3.5, -1.46], ["Se", 2.09, 0.6, -3.57], ["S", 1.36, -3.55, 1.77], ["Ge", -1.25, 1.03, -3.88], ["Se", -0.22, -2.25, -3.59], ["Se", 3.83, -0.75, 1.73]]}}}, "notes": {"on all the methods": ["Charges from +4 to 0 were calculated, in a supercell of 64 atoms whose images lie 11.8 Å apart. There, at one mean-value k-point, away from Γ, VASP relaxed 165 defect structures with PBEsol, and then, with r²SCAN+rVV10, the best at each charge that the defect held. A relaxation stops, often at its first step in the second functional, once it is predicted to gain under 4 meV more in the first or 8 meV in the second (16 after its first step), and that gain is counted. One that runs out of steps may have up to 50 meV left. The size correction (after Kumagai and Oba) uses a static permittivity of 17 to 22 by axis. Of the structures in PBEsol, 84 began from random places, at charges of +3, +2, +1 and 0, and 13 of these came to no usable end. An earlier best structure at each such charge was also relaxed further in PBEsol, towards a tolerance of 0.2 meV. Where PBEsol left other forms near the best there, the lowest few were relaxed in r²SCAN+rVV10 too. Last, seven in PBEsol began from the best structure of a nearby charge. That stage, with its finds carried to nearby charges, lowered the first supercell's own state by 0.05 eV at +2.", "Only its likeliest places and some random ones were calculated, so a lower one may have been missed.", "A guest that takes a host atom's site, and leaves that atom between the others, can count as this defect too, but the search often misses such forms. The values aren't compared with those of the two as separate defects, which may cost less.", "Only the nearest neighbours are listed, so longer bonds may be left out.", "Every value leaves out spin–orbit coupling, which in r²SCAN+rVV10 hardly changes the host's gap.", "The host was relaxed with its symmetry kept. On a coarser k-mesh that both codes took, VASP's gap with the supercell's PAW files differs from our DFT code's in HSE06 by −0.006 eV (−0.4%), and in DD-RSH-CAM by +0.026 eV (+1.8%).", "DD-RSH-CAM's share of exact exchange comes from the electronic permittivity in r²SCAN, and wasn't made self-consistent. Fitted to the screening in the random-phase approximation on r²SCAN's bands, its inverse range is 1.24 Å⁻¹.", "The search can still miss a lower structure. In 91 settled defects of a random sample, twelve further random starting structures at each charge that they held lowered the least energy at some Fermi level by over 0.1 eV in 11, in r²SCAN's first supercell. The median of those falls was 0.4 eV (17% of the gap), and the largest 1.9 eV. Counting unstable charges too, 27 of 424 states fell by over 0.1 eV. This record's search had one more round than was tested there, and how often that still misses a structure wasn't measured.", "At a charge of +2, the search's last stage replaced its earlier state, for a gain of under 0.5 eV. That earlier state could still be the lower in a larger supercell or a hybrid.", "To scale any error here, 0.1 eV is 6.9% of this crystal's gap in HSE06. The tests and other runs of ours that the methods' notes cite mostly used earlier builds of the programs."], "on r²SCAN+rVV10": ["Aligned by the mean electrostatic potential, HSE06's valence-band top lies 0.16 eV below r²SCAN+rVV10's, and its conduction-band bottom 0.19 eV above r²SCAN+rVV10's, whose gap is 1.10 eV with the supercell's settings. Unless it is said below, a deep level stays put while those edges move, so its depth changes by that edge's shift.", "With r²SCAN+rVV10, VASP also relaxed the states that are stable or nearly so in a larger supercell, of 144 atoms whose images lie 15.6 Å apart, and corrected them likewise. That changed their energies by −0.01 eV at +2, −0.04 eV at +1 and −0.04 eV at 0. In that cell they and the perfect crystal were last relaxed with four k-points in place of one, which by itself changed their energies by up to 0.04 eV. The results include those changes, while the structures and the relaxation that follows a capture are the first cell's. Any other charge takes the change of the nearest one that was repeated. Counting from the valence-band top, the first cell alone gave (+2/0) at 0.24 eV.", "The level (+2/0) takes more than one electron at once, but there the charge +1 lies 0.06 eV higher, so near that a negative U isn't shown.", "At a charge of +2, it has 3 Ge at 2.37 to 2.49 Å, 1 S at 2.37 Å and 1 Se at 2.61 Å. At a charge of 0, it has 1 S at 2.31 Å, 3 Ge at 2.44 to 2.50 Å and 1 Se at 2.82 Å, and one S atom has moved 0.8 Å away from it.", "These energies put the crystal 31 meV per atom above its competing phases of other formulas, so it is taken as level with them, which narrows the chemical potentials' range or fixes them. From its element at 0 K, whatever else that would form, it costs 0.94 eV less.", "At a charge of +2 the defect can capture an electron from the conduction-band bottom, which frees 1.18 eV. The atoms then rearrange, by 61.4 amu^½ Å in mass-weighted distance, and give 0.13 eV to phonons, so the emission peaks at 1.05 eV. Of that relaxation, 0.04 eV is the correction for the cell's size, mostly for the ions' polarisation beyond it. The motion and its forces are only those within the cell. An atom moves by 1.5 Å or more, even to the nearest copy of the final structure. Any error in HSE06's gap passes into these energies. This capture is at the level (+2/+1), 0.28 eV above the valence-band top and 1.18 eV below the conduction-band bottom. That isn't among the levels above, since the state at a charge of +1 misses being stable by 0.06 eV where it comes nearest. In that state, with one unpaired electron, it has 3 Ge at 2.33 to 2.59 Å and 3 Se at 2.53 to 2.68 Å. One pair of parabolas doesn't describe so long a move, so the phonons' energy, the Huang–Rhys factor and the barrier can't be trusted. This isn't the light of a transition within Pd's own d or f shells, which wasn't calculated. In our tests of an earlier version of this method in GaN, emission peaks were 0.15 to 0.9 eV too low, or 4 to 26% of its gap.", "Where Pd has a partly filled d or f shell, its levels are less sure, since r²SCAN misplaces such a shell. No run was made at a negative charge, since the search stops where PBEsol shows no level of the defect's own for more electrons, so such a state isn't ruled out. That near the valence-band top, and at so high a charge, (+2/0) may not lie in the gap at all, given the error of the correction for the cell's size.", "With the Fermi level at the valence-band top, the formation energy is 1.83 eV at a charge of +4. By these runs that charge is never stable, and in a larger cell the defect may not keep it.", "At a charge of +3, where it isn't stable, the last carriers may be the band's own, which only so small a cell holds near the defect.", "The chemical potentials rest on energies at 0 K in r²SCAN+rVV10, by our DFT code, of the elements, the host and any competing phases, each relaxed within its symmetry and searched for lower magnetic states in small cells. Those phases were picked from lists of known and predicted crystals by earlier calculations and learned potentials' estimates, so one may have been missed. Unmeasured cells that seem to be only the host with a little of the guest weren't counted.", "The potentials depend on a compound of which our lists have no measured structure. If it isn't really so stable, the defect would usually cost less."], "on HSE06": ["Our DFT code then relaxed the perfect cell and five of the defect's structures in HSE06, on the same lattice but without dispersion forces. The perfect cell's atoms moved by up to 0.02 Å, which gained 0.02 eV, and the defect's structures were given the same moves beforehand. The valence-band top and the gap of 1.47 eV are HSE06's by our DFT code for the crystal's own cell, whose atoms were relaxed likewise, but on a k-mesh and with its symmetry kept. That widened the gap by 0.01 eV.", "At each structure's end our DFT code searched for a lower electronic state, with the net spin free. The atoms were held in that search, so it can miss a state that is lower only once they have moved. For the states that count it found none more than 0.03 eV lower.", "With r²SCAN+rVV10, VASP also relaxed the states that are stable or nearly so in a larger supercell, of 144 atoms whose images lie 15.6 Å apart, and corrected them likewise. That changed their energies by −0.01 eV at +2, −0.04 eV at +1 and −0.04 eV at 0. In that cell they and the perfect crystal were last relaxed with four k-points in place of one, which by itself changed their energies by up to 0.04 eV. HSE06 wasn't run in that cell, and its energies at those charges are given the same changes. Any other charge takes the change of the nearest one that was repeated.", "As the Fermi level rises through the gap, the defect's charge goes from +2 to +1, then 0. (+2/+1) lies 0.23 eV above the valence-band top and 1.24 eV below the conduction-band bottom. (+1/0) lies 0.33 eV above the valence-band top and 1.14 eV below the conduction-band bottom. No negative state was found to be stable in the gap.", "Counting from the valence-band top, the study from r²SCAN+rVV10's energies, in HSE06's gap of 1.46 eV on r²SCAN's structure, has (+2/0) at 0.22 eV.", "At a charge of +2, it has 1 S at 2.36 Å, 3 Ge at 2.40 to 2.52 Å and 1 Se at 2.60 Å. At a charge of +1, with one unpaired electron, it has 3 Ge at 2.36 to 2.61 Å and 3 Se at 2.51 to 2.70 Å. At a charge of 0, it has 1 S at 2.29 Å, 3 Ge at 2.45 to 2.51 Å and 1 Se at 2.83 Å, and one S atom has moved 0.8 Å away from it.", "The defect's own relaxation in HSE06 gained 0.03 eV at +4, 0.09 eV at +3, 0.04 eV at +2, 0.03 eV at +1 and 0.03 eV at 0.", "At a charge of +1 the defect can capture an electron from the conduction-band bottom, which frees 1.14 eV. The atoms then rearrange, by 62.7 amu^½ Å in mass-weighted distance, and give 0.34 eV to phonons, so the emission peaks at 0.80 eV. Of that relaxation, 0.05 eV is the correction for the cell's size, mostly for the ions' polarisation beyond it. The motion and its forces are only those within the cell. An atom moves by 1.5 Å or more, even to the nearest copy of the final structure. Any error in HSE06's gap passes into these energies. So this capture's relaxation probably includes a step from one well to another, which one pair of parabolas doesn't describe, and no phonon energy, Huang–Rhys factor, barrier or width is given. This isn't the light of a transition within Pd's own d or f shells, which wasn't calculated. This hybrid's light, as it's calculated here, wasn't checked against measurement.", "Where Pd has a partly filled d or f shell, its levels are less sure, since its starting structures and spins come from semilocal functionals, and a hybrid too can misplace such a shell. No run was made at a negative charge, since the search stops where PBEsol shows no level of the defect's own for more electrons, so such a state isn't ruled out. That near the valence-band top, and at so high a charge, (+2/+1) may not lie in the gap at all, given the error of the correction for the cell's size.", "The charge +1 is stable by only 0.05 eV, which is within this method's error, so it may not be stable at all."], "on DD-RSH-CAM": ["Our DFT code then relaxed the perfect cell and five of the defect's structures in DD-RSH-CAM, on the same lattice but without dispersion forces. The perfect cell's atoms moved by up to 0.02 Å, which gained 0.01 eV, and the defect's structures were given the same moves beforehand. The valence-band top and the gap of 1.41 eV are DD-RSH-CAM's by our DFT code for the crystal's own cell, whose atoms were relaxed likewise, but on a k-mesh and with its symmetry kept. That hardly changed the gap. DD-RSH-CAM's share of exact exchange falls from 100% at short range to 8% at long range, which is the inverse of the crystal's electronic permittivity, and is half way between at 0.4 Å.", "At each structure's end our DFT code searched for a lower electronic state, with the net spin free. The atoms were held in that search, so it can miss a state that is lower only once they have moved. For the states that count it found none more than 0.03 eV lower.", "With r²SCAN+rVV10, VASP also relaxed the states that are stable or nearly so in a larger supercell, of 144 atoms whose images lie 15.6 Å apart, and corrected them likewise. That changed their energies by −0.01 eV at +2, −0.04 eV at +1 and −0.04 eV at 0. In that cell they and the perfect crystal were last relaxed with four k-points in place of one, which by itself changed their energies by up to 0.04 eV. DD-RSH-CAM wasn't run in that cell, and its energies at those charges are given the same changes. Any other charge takes the change of the nearest one that was repeated.", "As the Fermi level rises through the gap, the defect's charge goes from +2 to +1, then 0. (+2/+1) lies 0.17 eV above the valence-band top and 1.25 eV below the conduction-band bottom. (+1/0) lies 0.41 eV above the valence-band top and 1.01 eV below the conduction-band bottom. No negative state was found to be stable in the gap.", "Counting from the valence-band top, the study from r²SCAN+rVV10's energies, in HSE06's gap of 1.5 eV, has (+2/0) at 0.22 eV. That puts (+2/0) 1.23 eV below HSE06's conduction-band bottom.", "At a charge of +2, it has 1 S at 2.36 Å, 3 Ge at 2.39 to 2.52 Å and 1 Se at 2.61 Å. At a charge of +1, with one unpaired electron, it has 3 Ge at 2.36 to 2.61 Å and 3 Se at 2.52 to 2.71 Å. At a charge of 0, it has 1 S at 2.30 Å, 3 Ge at 2.45 to 2.51 Å and 1 Se at 2.84 Å, and one S atom has moved 0.8 Å away from it.", "In DD-RSH-CAM some of the charge is in a band at a charge of +3, so that state is left out.", "The defect's own relaxation in DD-RSH-CAM gained 0.03 eV at +4, 0.04 eV at +2, 0.04 eV at +1 and 0.03 eV at 0.", "At a charge of +1 the defect can capture an electron from the conduction-band bottom, which frees 1.01 eV. The atoms then rearrange, by 62.8 amu^½ Å in mass-weighted distance, and give 0.26 eV to phonons, so the emission peaks at 0.74 eV. Of that relaxation, 0.05 eV is the correction for the cell's size, mostly for the ions' polarisation beyond it. The motion and its forces are only those within the cell. An atom moves by 1.5 Å or more, even to the nearest copy of the final structure. Any error in DD-RSH-CAM's gap passes into these energies. So this capture's relaxation probably includes a step from one well to another, which one pair of parabolas doesn't describe, and no phonon energy, Huang–Rhys factor, barrier or width is given. This isn't the light of a transition within Pd's own d or f shells, which wasn't calculated. This hybrid's light, as it's calculated here, wasn't checked against measurement.", "Where Pd has a partly filled d or f shell, its levels are less sure, since its starting structures and spins come from semilocal functionals, and a hybrid too can misplace such a shell. No run was made at a negative charge, since the search stops where PBEsol shows no level of the defect's own for more electrons, so such a state isn't ruled out. That near the valence-band top, and at so high a charge, (+2/+1) may not lie in the gap at all, given the error of the correction for the cell's size.", "The charge +1 is stable by only 0.12 eV, which is within this method's error, so it may not be stable at all."]}, "run_times": ["HSE06 single point, with a search for lower states, in our DFT code, 2 runs (64 to 65 atoms): 148 to 499 s each on 8 vCPUs (AMD EPYC, Intel Xeon).", "HSE06 relaxation, with a search for lower states, in our DFT code, 7 runs (64 to 65 atoms): 272 to 1,117 s each on 8 vCPUs (AMD EPYC, Intel Xeon).", "HSE06 band edges of the host in our DFT code, 2 runs (16 atoms): 40 to 44 s each on 16 vCPUs (Intel Xeon).", "HSE06 relaxation of the host's own cell in our DFT code (16 atoms): 236 s on 8 vCPUs (Intel Xeon).", "DD-RSH-CAM single point, with a search for lower states, in our DFT code, 2 runs (64 to 65 atoms): 222 to 1,225 s each on 8 vCPUs (AMD EPYC, Intel Xeon).", "DD-RSH-CAM relaxation, with a search for lower states, in our DFT code, 7 runs (64 to 65 atoms): 381 to 1,708 s each on 8 vCPUs (AMD EPYC, Intel Xeon).", "DD-RSH-CAM band edges of the host in our DFT code, 2 runs (16 atoms): 51 to 60 s each on 16 vCPUs (Intel Xeon).", "DD-RSH-CAM relaxation of the host's own cell in our DFT code (16 atoms): 495 s on 8 vCPUs (Intel Xeon).", "HSE06 single point of a reference in our DFT code (1 atoms): 12 s on 8 vCPUs (AMD EPYC).", "r²SCAN+rVV10 single point, with a search for lower states, in our DFT code, 3 runs (64 to 65 atoms): 64 to 227 s each on 8 vCPUs (AMD EPYC, Intel Xeon).", "r²SCAN+rVV10 single point of a reference in our DFT code (1 atoms): 4 s on 8 vCPUs (AMD EPYC).", "G₀W₀ of the host in our DFT code (16 atoms): 109 s on 16 vCPUs (Intel Xeon).", "G₀W₀ of a doped supercell in our DFT code, 2 runs (65 atoms): 87 to 89 s each on 16 vCPUs (AMD EPYC)."]}